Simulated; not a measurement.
{"formula": "LuFe2O4", "space_group": "C2/m", "property": "a calculation that gave no result", "of": {"calculation": "relaxation and ground state"}, "method": {"name": "r²SCAN+U (U = 2.5 eV on Fe)", "program": "dft"}, "structure": {"cell": {"a": 6.029, "b": 10.404, "c": 16.907, "beta": 96.71}, "sites": [["Lu", "4i", 0.2452, 0, 0.2392], ["Lu", "8j", 0.2489, 0.1652, 0.7469], ["Fe", "4i", 0.1457, 0, 0.9294], ["Fe", "4i", 0.3614, 0, 0.5739], ["Fe", "8j", 0.1416, 0.3323, 0.9291], ["Fe", "8j", 0.1438, 0.165, 0.4282], ["O", "4i", 0.1125, 0, 0.8092], ["O", "4i", 0.1946, 0, 0.0652], ["O", "4i", 0.2974, 0, 0.4474], ["O", "4i", 0.4097, 0, 0.6917], ["O", "8j", 0.0989, 0.3273, 0.811], ["O", "8j", 0.1082, 0.1616, 0.3109], ["O", "8j", 0.1793, 0.176, 0.5598], ["O", "8j", 0.184, 0.3307, 0.0554]], "relaxed_in": null, "starting_structure": "a calculated one from the Materials Project"}, "notes_on_the_results": {"notes": ["It was stopped before it finished."]}, "run_times": {"relaxation_and_ground_state": ["The learned potential PET-OMat, first guess at the structure, which DFT may not use (42 atoms): 11 s on 4 vCPUs (AMD EPYC).", "r²SCAN+U single point, 48 runs: from 23 s (42 atoms, 24 k-points, spin-polarised) to 19 min (42 atoms, 45 k-points, spin-polarised, light settings) on 16 vCPUs, summing to 3.0 h.", "r²SCAN+U single point, 2 runs (42 atoms, 45 k-points, spin-polarised, light settings): 3.3 to 8.1 min each on 32 vCPUs (Intel Xeon).", "r²SCAN+U single point, 25 runs (spin-polarised): from 1.9 min (42 atoms, 24 k-points) to 61 min (42 atoms, 84 k-points) on 16 vCPUs (Intel Xeon), summing to 6.6 h.", "r²SCAN+U single point, 7 runs (42 atoms, spin-polarised): from 21 min (45 k-points, light settings) to 48 min (80 k-points) on 32 vCPUs (Intel Xeon), summing to 3.9 h.", "r²SCAN+U search for the lowest filling of the orbitals, 2 runs (42 atoms, 9 k-points, spin-polarised, light settings): 10 to 49 min each on 16 vCPUs (Intel Xeon).", "r²SCAN+U relaxation, 13 runs (42 atoms, spin-polarised): from 1.7 min (32 k-points, 8 steps) to 93 min (112 k-points, 19 steps) on 16 vCPUs (Intel Xeon), summing to 5.8 h.", "r²SCAN+U single point, with its SCF unconverged, 7 runs (42 atoms, spin-polarised): from 20 min (45 k-points, light settings) to 1.7 h (112 k-points) on 16 vCPUs (Intel Xeon), summing to 4.5 h.", "r²SCAN+U relaxation, with its SCF unconverged, 2 runs (42 atoms, 45 k-points, spin-polarised): 20 to 27 min each on 16 vCPUs (Intel Xeon).", "r²SCAN+U relaxation, unfinished (84 atoms, 24 k-points, spin-polarised): 5.0 h on 16 vCPUs (Intel Xeon).", "r²SCAN+U relaxation, unfinished (42 atoms, 45 k-points, spin-polarised): 5.0 h on 32 vCPUs (Intel Xeon).", "r²SCAN+U relaxation (42 atoms, 45 k-points, spin-polarised, 18 steps): 4.4 h on 32 vCPUs (Intel Xeon).", "Together these used 855 vCPU-hours."]}}